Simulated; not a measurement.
{"formula": "BaMn2(P2O7)2", "space_group": "P-1", "property": "phonon spectrum", "method": {"name": "harmonic phonons by finite displacements in r²SCAN+U", "program": "The DFT code for the forces and phonopy 4.13 for the interpolation, with our own scripts for the force constants and sums", "known_error": "In our tests of r²SCAN on magnetic insulators, mostly with a U, the highest optical frequency at Γ, without any longitudinal shift, was typically 1% from the measured one and at worst 35% (17 crystals), and the entropy, which lacks the spins' part, up to 22% too low (4)."}, "notes": ["The force constants are from frozen waves at 8 distinct wavevectors, on a superlattice that is at least 12 Å across.", "The LO–TO splitting is from Born charges and ε∞ found by perturbation theory with PBEsol+U, on the crystal as relaxed in PBEsol+U, with a U of 3.9 eV on Mn, so the longitudinal modes and the highest frequency are less sure than the rest.", "The optical frequencies at Γ are without the shift of the longitudinal modes.", "The sums over the modes are given whether or not the crystal survives to each temperature, and leave out anharmonicity, thermal expansion and the spins' part.", "An instability between the calculated wavevectors could be missed, as could a weak one to a uniform strain.", "The Debye temperature is that of a Debye spectrum with the same mean frequency, and can lie far from the usual one, which rests on the sound waves.", "The dispersion's lines are in the reciprocal axes of the conventional cell, and run from Γ up to the wave that doubles the primitive cell. A point with * is interpolated, which is least sure for the lowest branches, and can make a real mode imaginary. At ζ = 0 the longitudinal modes have their shift for that direction.", "Wavevectors q are in the reciprocal axes of the conventional cell.", "The remaining notes are on the crystal's structure and ground state.", "In our tests on oxides, the gap in r²SCAN with a U missed measured ones by 0.5 eV on average, and was about as often too wide as too narrow.", "r²SCAN+U can choose the wrong magnetic order, or give one to a crystal that really has none."], "values": {"has_imaginary_modes": false, "highest_frequency_cm-1": 1299, "optical_frequencies_at_gamma_cm-1": [69, 87, 105, 108, 116, 151, 155, 167, 174, 178, 183, 199, 206, 208, 213, 220, 243, 247, 260, 263, 304, 321, 330, 332, 345, 346, 391, 408, 412, 415, 431, 443, 486, 509, 530, 536, 554, 558, 561, 564, 587, 595, 616, 620, 764, 776, 896, 899, 962, 967, 987, 989, 1015, 1022, 1062, 1077, 1138, 1146, 1220, 1254], "highest_longitudinal_frequency_at_gamma_cm-1": 1295, "frequencies_at_zone_boundary_cm-1": {"q = (1/2, 1/2, 1/2)": [36, 70, 73, 94, 98, 99, 131, 140, 147, 157, 174, 177, 183, 188, 200, 210, 215, 232, 235, 249, 250, 263, 274, 309, 317, 324, 334, 344, 350, 369, 388, 399, 403, 436, 443, 500, 505, 507, 510, 534, 542, 575, 577, 602, 609, 635, 640, 772, 789, 909, 914, 948, 951, 1008, 1008, 1031, 1040, 1091, 1102, 1146, 1156, 1230, 1231], "q = (1/2, 1/2, 0)": [38, 73, 73, 86, 104, 112, 129, 144, 145, 160, 165, 170, 183, 187, 191, 210, 220, 230, 241, 241, 264, 265, 267, 311, 315, 322, 333, 334, 355, 369, 390, 395, 401, 436, 443, 496, 500, 511, 514, 542, 544, 573, 576, 601, 609, 637, 639, 778, 782, 910, 913, 949, 950, 1007, 1010, 1024, 1047, 1099, 1105, 1149, 1152, 1225, 1227], "q = (0, 0, 1/2)": [43, 52, 64, 74, 78, 103, 111, 115, 119, 153, 170, 174, 176, 187, 200, 203, 205, 225, 235, 248, 254, 265, 287, 308, 322, 325, 337, 346, 348, 396, 402, 413, 414, 432, 441, 493, 501, 535, 536, 559, 561, 563, 568, 590, 592, 616, 619, 773, 775, 898, 899, 964, 968, 988, 989, 1019, 1021, 1074, 1074, 1138, 1182, 1222, 1299], "q = (0, 1/2, 0)": [49, 79, 85, 89, 97, 107, 139, 146, 150, 158, 160, 174, 175, 194, 197, 209, 212, 229, 231, 242, 249, 264, 277, 302, 312, 324, 332, 353, 358, 376, 380, 402, 414, 435, 444, 497, 505, 510, 517, 545, 554, 560, 573, 610, 612, 622, 643, 767, 775, 903, 905, 986, 989, 1007, 1010, 1022, 1051, 1053, 1075, 1133, 1190, 1225, 1234], "q = (0, 1/2, 1/2)": [49, 80, 85, 92, 104, 105, 131, 138, 145, 160, 165, 165, 174, 197, 202, 208, 214, 236, 238, 238, 248, 269, 275, 303, 319, 323, 327, 350, 361, 381, 381, 406, 409, 432, 447, 493, 503, 513, 514, 549, 552, 564, 572, 610, 610, 618, 644, 771, 774, 903, 905, 974, 994, 1006, 1012, 1032, 1043, 1057, 1074, 1132, 1167, 1235, 1245], "q = (1/2, 0, 1/2)": [52, 65, 87, 90, 111, 124, 131, 143, 147, 154, 172, 178, 186, 200, 201, 206, 210, 217, 232, 237, 246, 272, 275, 290, 294, 324, 326, 350, 363, 370, 389, 410, 415, 440, 450, 489, 501, 513, 523, 560, 571, 576, 579, 583, 589, 630, 639, 767, 782, 906, 914, 962, 965, 993, 1010, 1047, 1052, 1057, 1099, 1143, 1154, 1217, 1260], "q = (1/2, 0, 0)": [54, 82, 88, 94, 99, 116, 133, 137, 143, 157, 170, 181, 187, 196, 201, 210, 214, 220, 229, 230, 247, 267, 275, 296, 298, 314, 325, 353, 358, 372, 388, 412, 412, 439, 450, 494, 502, 516, 518, 562, 570, 573, 575, 588, 589, 631, 641, 768, 781, 906, 915, 961, 967, 1000, 1002, 1046, 1047, 1075, 1089, 1141, 1163, 1217, 1250]}, "dispersion_cm-1": {"(ζ, 0, 0)": {"ζ = 0": [0, 0, 0, 74, 87, 105, 108, 121, 151, 156, 167, 174, 178, 185, 199, 207, 208, 213, 222, 246, 247, 260, 263, 305, 321, 330, 332, 346, 347, 408, 412, 412, 415, 431, 443, 492, 509, 531, 536, 558, 560, 564, 570, 595, 601, 617, 620, 769, 776, 896, 915, 962, 967, 989, 994, 1022, 1057, 1077, 1101, 1138, 1160, 1220, 1255], "ζ = 1/4*": [43, 50, 67, 92, 104, 116, 120, 131, 144, 147, 165, 174, 182, 186, 200, 204, 211, 220, 222, 240, 247, 261, 272, 299, 311, 324, 334, 342, 353, 390, 404, 412, 415, 437, 447, 494, 504, 520, 526, 563, 565, 569, 572, 590, 592, 626, 633, 769, 778, 901, 915, 962, 967, 995, 999, 1028, 1060, 1071, 1096, 1140, 1161, 1218, 1253], "ζ = 1/2": [54, 82, 88, 94, 99, 116, 133, 137, 143, 157, 170, 181, 187, 196, 201, 210, 214, 220, 229, 230, 247, 267, 275, 296, 298, 314, 325, 353, 358, 372, 388, 412, 412, 439, 450, 494, 502, 516, 518, 562, 570, 573, 575, 588, 589, 631, 641, 768, 781, 906, 915, 961, 967, 1000, 1002, 1046, 1047, 1075, 1089, 1141, 1163, 1217, 1250]}, "(0, ζ, 0)": {"ζ = 0": [0, 0, 0, 70, 87, 105, 111, 123, 151, 155, 167, 174, 178, 183, 199, 207, 208, 213, 225, 247, 247, 260, 267, 304, 321, 330, 337, 345, 346, 392, 408, 415, 425, 433, 443, 491, 509, 532, 536, 556, 558, 564, 568, 595, 606, 618, 620, 764, 776, 896, 904, 967, 984, 989, 1005, 1022, 1043, 1077, 1080, 1138, 1178, 1220, 1254], "ζ = 1/4*": [40, 47, 68, 84, 98, 107, 122, 138, 151, 157, 164, 167, 173, 185, 195, 210, 212, 216, 234, 246, 255, 261, 268, 298, 313, 323, 337, 343, 352, 397, 402, 408, 415, 433, 446, 492, 507, 519, 527, 548, 556, 561, 570, 602, 611, 620, 634, 766, 776, 900, 905, 979, 986, 994, 1006, 1021, 1047, 1067, 1078, 1135, 1185, 1219, 1246], "ζ = 1/2": [49, 79, 85, 89, 97, 107, 139, 146, 150, 158, 160, 174, 175, 194, 197, 209, 212, 229, 231, 242, 249, 264, 277, 302, 312, 324, 332, 353, 358, 376, 380, 402, 414, 435, 444, 497, 505, 510, 517, 545, 554, 560, 573, 610, 612, 622, 643, 767, 775, 903, 905, 986, 989, 1007, 1010, 1022, 1051, 1053, 1075, 1133, 1190, 1225, 1234]}, "(0, 0, ζ)": {"ζ = 0": [0, 0, 0, 70, 87, 105, 109, 118, 151, 160, 167, 176, 178, 187, 199, 206, 208, 213, 220, 247, 260, 260, 292, 314, 321, 330, 332, 346, 347, 391, 408, 413, 415, 432, 443, 486, 509, 533, 536, 558, 558, 564, 567, 587, 595, 616, 620, 771, 776, 896, 901, 965, 967, 988, 989, 1019, 1022, 1070, 1077, 1138, 1185, 1220, 1295], "ζ = 1/4*": [29, 32, 48, 73, 84, 94, 111, 116, 142, 156, 168, 175, 176, 186, 204, 205, 205, 220, 224, 247, 257, 264, 292, 309, 322, 327, 335, 346, 348, 393, 406, 413, 415, 432, 442, 489, 505, 534, 536, 558, 560, 563, 568, 588, 594, 616, 620, 772, 775, 896, 900, 964, 968, 988, 989, 1019, 1021, 1071, 1076, 1138, 1183, 1221, 1297], "ζ = 1/2": [43, 52, 64, 74, 78, 103, 111, 115, 119, 153, 170, 174, 176, 187, 200, 203, 205, 225, 235, 248, 254, 265, 287, 308, 322, 325, 337, 346, 348, 396, 402, 413, 414, 432, 441, 493, 501, 535, 536, 559, 561, 563, 568, 590, 592, 616, 619, 773, 775, 898, 899, 964, 968, 988, 989, 1019, 1021, 1074, 1074, 1138, 1182, 1222, 1299]}}, "density_of_states": {"bin_width_cm-1": 100, "percent_of_modes": [7, 16, 15, 11, 8, 13, 5, 3, 0, 7, 8, 4, 3]}, "mean_frequency_cm-1": 498, "mean_frequency_by_element_cm-1": {"Ba": 87, "Mn": 281, "P": 637, "O": 519}, "debye_temperature_of_the_mean_frequency_K": 955, "widest_gap_cm-1": 117, "branch_groups": [{"branches": 35, "range_cm-1": [0, 450], "kinetic_energy_percent": {"O": 64, "Mn": 15, "P": 12}}, {"branches": 12, "range_cm-1": [486, 647], "kinetic_energy_percent": {"O": 73, "P": 22}}, {"branches": 2, "range_cm-1": [764, 789], "kinetic_energy_percent": {"O": 54, "P": 45}}, {"branches": 2, "range_cm-1": [896, 920], "kinetic_energy_percent": {"O": 76, "P": 23}}, {"branches": 8, "range_cm-1": [948, 1121], "kinetic_energy_percent": {"O": 73, "P": 26}}, {"branches": 2, "range_cm-1": [1131, 1202], "kinetic_energy_percent": {"O": 59, "P": 41}}, {"branches": 2, "range_cm-1": [1217, 1299], "kinetic_energy_percent": {"O": 59, "P": 41}}], "zero_point_energy_meV_per_atom": 92.6, "vibrational_free_energy_meV_per_atom": {"50 K": 92, "100 K": 91, "200 K": 83, "298 K": 70, "600 K": -4, "1000 K": -152}, "vibrational_entropy_J_per_K_mol_atoms": {"50 K": 1.2, "100 K": 4.2, "200 K": 10.7, "298 K": 16.4, "600 K": 29.6, "1000 K": 41.2}, "isochoric_heat_capacity_J_per_K_mol_atoms": {"50 K": 2.5, "100 K": 6.5, "200 K": 12.4, "298 K": 16.1, "600 K": 21.4, "1000 K": 23.5}, "isochoric_specific_heat_at_298_K_J_per_g_K": 0.568, "mean_on_site_force_constant_N_per_m": {"Ba": 80, "Mn": 328, "P": 997, "O": 359}, "rms_displacement_along_one_axis_at_298_K_Å": {"Ba": 0.107, "Mn": 0.073, "P": 0.073, "O": 0.095}, "rms_displacement_along_one_axis_at_0_K_Å": {"Ba": 0.041, "Mn": 0.039, "P": 0.041, "O": 0.058}, "rms_displacement_by_axis_at_298_K_Å": {"Ba": {"a": 0.115, "b": 0.085, "c": 0.128}, "Mn": {"a": 0.066, "b": 0.063, "c": 0.085}, "P": {"a": 0.073, "b": 0.07, "c": 0.077}, "O": {"a": 0.095, "b": 0.092, "c": 0.098}}}, "structure": {"cell": {"a": 6.038, "b": 6.101, "c": 8.196, "alpha": 96.87, "beta": 100.2, "gamma": 105.08}, "sites": [["Ba", "1a", 0, 0, 0], ["Mn", "2i", 0.3798, 0.6918, 0.2324], ["P", "2i", 0.1764, 0.4697, 0.8028], ["P", "2i", 0.4797, 0.2448, 0.3356], ["O", "2i", 0.0726, 0.6872, 0.269], ["O", "2i", 0.2028, 0.647, 0.9546], ["O", "2i", 0.2558, 0.6036, 0.6566], ["O", "2i", 0.3164, 0.3664, 0.2372], ["O", "2i", 0.3288, 0.3059, 0.836], ["O", "2i", 0.4339, 0.0157, 0.2172], ["O", "2i", 0.4532, 0.2299, 0.5105]], "relaxed_in": "r²SCAN+U (U = 1.7 eV on Mn)", "starting_structure": "a guess, made by putting other elements into another crystal's structure, and relaxing or resizing it with learned potentials"}, "ground_state": {"method": "r²SCAN+U", "program": "dft", "energy_above_hull_meV_per_atom": 0, "magnetic_order": "antiferromagnetic"}, "notes_on_the_results": {"notes": ["The zone's boundary is listed only where a wave doubles the cell. The softest mode there has 72% of its kinetic energy on Ba and 19% on O. Ba moves furthest.", "The forces are those of its calculated antiferromagnetic order at 0 K."]}, "run_times": {"this_property": ["r²SCAN+U single point, 298 runs (spin-polarised): from 17 s (21 atoms, 96 k-points) to 1.8 min (42 atoms, 48 k-points) on 16 vCPUs, summing to 4.6 h.", "PBEsol+U single point, 4 runs (21 atoms, spin-polarised): from 15 s (18 k-points, light settings) to 31 s (36 k-points) on 4 vCPUs (AMD EPYC), summing to 88 s.", "PBEsol+U single point (21 atoms, 144 k-points, spin-polarised): 34 s on 16 vCPUs (AMD EPYC).", "PBEsol+U search for the lowest filling of the orbitals, 2 runs (21 atoms, 12 k-points, spin-polarised, light settings): 17 to 18 s each on 4 vCPUs (AMD EPYC).", "PBEsol+U relaxation (21 atoms, 36 k-points, spin-polarised, 9 steps): 25 s on 16 vCPUs (AMD EPYC).", "PBEsol+U single point with band energies, 3 runs (21 atoms, 144 k-points, spin-polarised): from 20 s (bands at 15 k-points) to 65 s (bands at 158 k-points) on 16 vCPUs (AMD EPYC), summing to 2.0 min.", "PBEsol+U DFPT permittivity and Born charges with their ground state (21 atoms, 64 k-points, further k-points of its own for the field's response, spin-polarised): 47 s on 16 vCPUs (AMD EPYC).", "phonopy, phonon spectrum and thermal properties from given force constants (21 atoms): 25 s on 4 vCPUs (Intel Xeon).", "phonopy, phonon density of states from given force constants (21 atoms): 9 s on 4 vCPUs (Intel Xeon).", "phonopy, phonon dispersion from given force constants (21 atoms): 2 s on 4 vCPUs (Intel Xeon).", "Together these used 74 vCPU-hours."]}}